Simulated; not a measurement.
{"material": "monolayer phosphorene on TiN(100)", "family": "contacts to monolayer semiconductors", "design": {"channel": "phosphorene", "contact": "TiN", "face": null}, "system": "monolayer phosphorene on TiN(100)", "channel": "phosphorene", "contact": "TiN", "contact_structure": "rock salt", "contact_face": "(100)", "method": "One unstrained sheet on a slab of the contact, relaxed in r²SCAN+rVV10 by our DFT code, with 0.1 eV of Gaussian smearing, from a structure that the learned potential PET-MAD had chosen and relaxed. The free sheet's HSE06 band edges, with spin–orbit shifts from r²SCAN in VASP, are placed by the electrostatic potential at the sheet's innermost atoms. The values are the cells' weighted mean.", "check_against_measurements": {"summary": "Against published spectra of 18 monolayers on clean conductors (such as those of Bruix et al.), hole barriers were 0.20 eV off (root mean square, and 0.64 at worst), and the change from one channel to another 0.13 eV off, while three monolayer transistors' electron barriers (Xing et al. and Liu et al.) were 0.16 to 0.63 eV under the calculated ones. The change from one contact to another is much less sure: in those spectra it was 0.23 eV off, no better than predicting no change (0.20), and in devices, mostly of thicker flakes that were calculated as one sheet, it was 0.34 eV off against 0.42, a gain that rests on one laboratory's series, with only 5 of 14 large calculated changes measured at half their size or more. One more measured contact gave no result, as its relaxation didn't settle. A later comparison, with one spectrum each of MoSSe, WSSe, PtTe₂, phosphorene, arsenene and PbI₂ (such as that of Sakano et al.), was worse: their hole barriers were 0.38 eV off (0.73 for phosphorene), and a change of channel 0.41 eV, against 0.73 for predicting none. Beyond those, only the dichalcogenides of Mo and W, PtSe₂, InSe and GaSe were compared. The other properties, the metallic compounds and most of the other contacts weren't.", "properties": {"electron barrier": {"bar": "missed, with an error of 0.23 eV in a change of contact in spectra, against 0.20 for predicting no change, though it met the bar in devices and, over all the spectra, for a change of channel", "least_change_taken_as_resolved": "0.45 eV"}, "hole barrier": {"bar": "missed, with an error of 0.23 eV in a change of contact in spectra, against 0.20 for predicting no change, though it met the bar in devices and, over all the spectra, for a change of channel", "least_change_taken_as_resolved": "0.45 eV"}}, "failed": {"a barrier's change between two contacts, against spectra": "an error in a change of 0.23 eV, against a bar of 0.40 and 0.20 for predicting no change, though it beat that against devices"}}, "limits": "This is an ideal, clean and static contact to an undoped sheet, unlike a metal that is evaporated straight onto one. The free sheet's edges are moved rigidly, which leaves out the contact's screening of the gap and the mixing of their states. Barriers read from transistors can be far lower. Only pure Fe, Co and Ni have spin, and no charge density wave is looked for. The sheet can shift one thin slab's work function by up to about 0.3 eV.", "caution": "Some of these results are doubtful; see the notes after them.", "definitions": "The electron barrier is the sheet's conduction edge less the Fermi level, and the hole barrier the Fermi level less its valence edge. The spacing is between the two facing planes of atoms. The work of separation parts the two without letting either relax.", "free_sheet": {"structure": "black phosphorus", "lattice_A": [3.287, 4.587], "ionisation_energy_eV": 5.432, "electron_affinity_eV": 3.915}, "values": {"electron_barrier_eV": 0.18, "hole_barrier_eV": 1.337, "work_function_of_slab_underside_eV": 2.851, "vacuum_level_change_on_adding_sheet_eV": 1.395, "rigid_work_of_separation_J_per_m2": 0.971, "spacing_between_outer_planes_A": 2.887}, "cells": [{"contact_thickness": "5 planes", "contact_strains": [0.0299, -0.016], "area_A2": 90.45, "weight": 0.5, "values": {"electron_barrier_eV": 0.177, "hole_barrier_eV": 1.341, "work_function_of_slab_underside_eV": 2.842, "vacuum_level_change_on_adding_sheet_eV": 1.398, "rigid_work_of_separation_J_per_m2": 0.987, "spacing_between_outer_planes_A": 2.876}, "largest_force_eV_per_A": 0.036, "structure_from_learned_potential": {"cell_A": [[6.573, 0.0, 0.0], [0.0, 13.76, 0.0], [0.0, 0.0, 27.866]], "symbols": ["P", "P", "P", "P", "P", "P", "P", "P", "P", "P", "P", "P", "P", "P", "P", "P", "P", "P", "P", "P", "P", "P", "P", "P", "Ti", "Ti", "Ti", "Ti", "Ti", "Ti", "Ti", "Ti", "Ti", "Ti", "N", "N", "N", "N", "N", "N", "N", "N", "N", "N", "Ti", "Ti", "Ti", "Ti", "Ti", "Ti", "Ti", "Ti", "Ti", "Ti", "N", "N", "N", "N", "N", "N", "N", "N", "N", "N", "Ti", "Ti", "Ti", "Ti", "Ti", "Ti", "Ti", "Ti", "Ti", "Ti", "N", "N", "N", "N", "N", "N", "N", "N", "N", "N", "Ti", "Ti", "Ti", "Ti", "Ti", "Ti", "Ti", "Ti", "Ti", "Ti", "N", "N", "N", "N", "N", "N", "N", "N", "N", "N", "Ti", "Ti", "Ti", "Ti", "Ti", "Ti", "Ti", "Ti", "Ti", "Ti", "N", "N", "N", "N", "N", "N", "N", "N", "N", "N"], "positions_A": [[5.819, 0.359, 20.541], [7.432, 1.807, 20.866], [7.377, 2.697, 18.812], [5.75, 4.181, 18.811], [5.698, 5.081, 20.861], [7.309, 6.53, 20.526], [7.223, 7.138, 18.307], [5.62, 8.67, 18.277], [5.715, 9.628, 20.294], [7.409, 11.033, 20.293], [7.506, 11.989, 18.278], [5.903, 13.521, 18.315], [9.077, 0.328, 20.705], [10.73, 1.79, 20.69], [10.695, 2.715, 18.643], [9.004, 4.163, 18.635], [8.971, 5.099, 20.679], [10.625, 6.557, 20.695], [10.65, 7.055, 18.52], [8.991, 8.458, 18.204], [9.042, 9.6, 20.206], [10.656, 11.062, 20.198], [10.71, 12.201, 18.198], [9.051, 13.602, 18.523], [5.252, 2.755, 15.431], [2.626, 1.362, 15.427], [-0.022, 0.03, 15.455], [3.948, 5.516, 15.426], [1.324, 4.123, 15.432], [5.279, 9.603, 15.46], [2.633, 8.307, 15.463], [0.024, 6.848, 15.456], [3.942, 12.33, 15.463], [1.295, 11.034, 15.458], [1.968, 13.081, 15.503], [5.91, 11.688, 15.502], [3.289, 10.32, 15.519], [0.654, 2.064, 15.532], [4.587, 0.705, 15.51], [1.994, 6.179, 15.509], [5.925, 4.82, 15.53], [3.29, 3.442, 15.512], [0.669, 8.955, 15.502], [4.611, 7.561, 15.504], [0.657, 2.064, 13.397], [4.601, 0.688, 13.397], [1.972, 13.072, 13.397], [5.916, 4.816, 13.397], [3.287, 3.44, 13.397], [0.657, 8.944, 13.397], [4.601, 7.568, 13.397], [1.972, 6.192, 13.397], [5.916, 11.696, 13.397], [3.287, 10.32, 13.397], [3.944, 12.384, 13.41], [1.315, 11.008, 13.41], [5.259, 9.632, 13.41], [2.629, 1.376, 13.41], [0.0, 0.0, 13.41], [3.944, 5.504, 13.41], [1.315, 4.128, 13.41], [5.259, 2.752, 13.41], [2.629, 8.256, 13.41], [0.0, 6.88, 13.41], [2.629, 1.376, 11.284], [0.0, 0.0, 11.284], [3.944, 12.384, 11.284], [1.315, 4.128, 11.284], [5.259, 2.752, 11.284], [2.629, 8.256, 11.284], [0.0, 6.88, 11.284], [3.944, 5.504, 11.284], [1.315, 11.008, 11.284], [5.259, 9.632, 11.284], [5.916, 11.696, 11.283], [3.287, 10.32, 11.283], [0.657, 8.944, 11.283], [4.601, 0.688, 11.283], [1.972, 13.072, 11.283], [5.916, 4.816, 11.283], [3.287, 3.44, 11.283], [0.657, 2.064, 11.283], [4.601, 7.568, 11.283], [1.972, 6.192, 11.283], [4.601, 0.688, 9.176], [1.972, 13.072, 9.176], [5.916, 11.696, 9.176], [3.287, 3.44, 9.176], [0.657, 2.064, 9.176], [4.601, 7.568, 9.176], [1.972, 6.192, 9.176], [5.916, 4.816, 9.176], [3.287, 10.32, 9.176], [0.657, 8.944, 9.176], [1.315, 11.008, 9.164], [5.259, 9.632, 9.164], [2.629, 8.256, 9.164], [0.0, 0.0, 9.164], [3.944, 12.384, 9.164], [1.315, 4.128, 9.164], [5.259, 2.752, 9.164], [2.629, 1.376, 9.164], [0.0, 6.88, 9.164], [3.944, 5.504, 9.164], [0.0, 0.0, 7.179], [3.944, 12.384, 7.179], [1.315, 11.008, 7.179], [5.259, 2.752, 7.179], [2.629, 1.376, 7.179], [0.0, 6.88, 7.179], [3.944, 5.504, 7.179], [1.315, 4.128, 7.179], [5.259, 9.632, 7.179], [2.629, 8.256, 7.179], [3.287, 10.32, 7.0], [0.657, 8.944, 7.0], [4.601, 7.568, 7.0], [1.972, 13.072, 7.0], [5.916, 11.696, 7.0], [3.287, 3.44, 7.0], [0.657, 2.064, 7.0], [4.601, 0.688, 7.0], [1.972, 6.192, 7.0], [5.916, 4.816, 7.0]]}, "structure_after_dft": {"cell_A": [[6.573, 0.0, 0.0], [0.0, 13.76, 0.0], [0.0, 0.0, 27.866]], "symbols": ["P", "P", "P", "P", "P", "P", "P", "P", "P", "P", "P", "P", "P", "P", "P", "P", "P", "P", "P", "P", "P", "P", "P", "P", "Ti", "Ti", "Ti", "Ti", "Ti", "Ti", "Ti", "Ti", "Ti", "Ti", "N", "N", "N", "N", "N", "N", "N", "N", "N", "N", "Ti", "Ti", "Ti", "Ti", "Ti", "Ti", "Ti", "Ti", "Ti", "Ti", "N", "N", "N", "N", "N", "N", "N", "N", "N", "N", "Ti", "Ti", "Ti", "Ti", "Ti", "Ti", "Ti", "Ti", "Ti", "Ti", "N", "N", "N", "N", "N", "N", "N", "N", "N", "N", "Ti", "Ti", "Ti", "Ti", "Ti", "Ti", "Ti", "Ti", "Ti", "Ti", "N", "N", "N", "N", "N", "N", "N", "N", "N", "N", "Ti", "Ti", "Ti", "Ti", "Ti", "Ti", "Ti", "Ti", "Ti", "Ti", "N", "N", "N", "N", "N", "N", "N", "N", "N", "N"], "positions_A": [[5.806, 0.37, 20.511], [7.424, 1.826, 20.763], [7.374, 2.708, 18.67], [5.763, 4.187, 18.672], [5.715, 5.069, 20.765], [7.333, 6.525, 20.509], [7.231, 7.144, 18.244], [5.627, 8.672, 18.186], [5.727, 9.612, 20.229], [7.415, 11.045, 20.231], [7.514, 11.98, 18.186], [5.911, 13.509, 18.243], [9.069, 0.34, 20.593], [10.72, 1.816, 20.601], [10.71, 2.723, 18.517], [9.002, 4.169, 18.516], [8.992, 5.079, 20.6], [10.643, 6.554, 20.594], [10.65, 7.051, 18.397], [8.992, 8.475, 18.156], [9.054, 9.592, 20.211], [10.662, 11.066, 20.209], [10.722, 12.178, 18.155], [9.062, 13.602, 18.396], [5.24, 2.775, 15.448], [2.629, 1.336, 15.442], [-0.037, 0.052, 15.47], [3.944, 5.544, 15.442], [1.333, 4.106, 15.449], [5.289, 9.588, 15.483], [2.632, 8.338, 15.467], [0.037, 6.828, 15.47], [3.94, 12.301, 15.467], [1.284, 11.053, 15.482], [1.964, 13.076, 15.498], [5.905, 11.679, 15.495], [3.286, 10.32, 15.516], [0.65, 2.054, 15.53], [4.584, 0.709, 15.502], [1.989, 6.171, 15.502], [5.923, 4.825, 15.53], [3.287, 3.44, 15.521], [0.667, 8.96, 15.495], [4.609, 7.564, 15.498], [0.657, 2.064, 13.418], [4.601, 0.688, 13.418], [1.972, 13.072, 13.418], [5.916, 4.816, 13.418], [3.287, 3.44, 13.418], [0.657, 8.944, 13.418], [4.601, 7.568, 13.418], [1.972, 6.192, 13.418], [5.916, 11.696, 13.418], [3.287, 10.32, 13.418], [3.944, 12.384, 13.419], [1.315, 11.008, 13.419], [5.259, 9.632, 13.419], [2.629, 1.376, 13.419], [0.0, 0.0, 13.419], [3.944, 5.504, 13.419], [1.315, 4.128, 13.419], [5.259, 2.752, 13.419], [2.629, 8.256, 13.419], [0.0, 6.88, 13.419], [2.629, 1.376, 11.294], [0.0, 0.0, 11.294], [3.944, 12.384, 11.294], [1.315, 4.128, 11.294], [5.259, 2.752, 11.294], [2.629, 8.256, 11.294], [0.0, 6.88, 11.294], [3.944, 5.504, 11.294], [1.315, 11.008, 11.294], [5.259, 9.632, 11.294], [5.916, 11.696, 11.304], [3.287, 10.32, 11.304], [0.657, 8.944, 11.304], [4.601, 0.688, 11.304], [1.972, 13.072, 11.304], [5.916, 4.816, 11.304], [3.287, 3.44, 11.304], [0.657, 2.064, 11.304], [4.601, 7.568, 11.304], [1.972, 6.192, 11.304], [4.601, 0.688, 9.199], [1.972, 13.072, 9.199], [5.916, 11.696, 9.199], [3.287, 3.44, 9.199], [0.657, 2.064, 9.199], [4.601, 7.568, 9.199], [1.972, 6.192, 9.199], [5.916, 4.816, 9.199], [3.287, 10.32, 9.199], [0.657, 8.944, 9.199], [1.315, 11.008, 9.19], [5.259, 9.632, 9.19], [2.629, 8.256, 9.19], [0.0, 0.0, 9.19], [3.944, 12.384, 9.19], [1.315, 4.128, 9.19], [5.259, 2.752, 9.19], [2.629, 1.376, 9.19], [0.0, 6.88, 9.19], [3.944, 5.504, 9.19], [0.0, 0.0, 7.2], [3.944, 12.384, 7.2], [1.315, 11.008, 7.2], [5.259, 2.752, 7.2], [2.629, 1.376, 7.2], [0.0, 6.88, 7.2], [3.944, 5.504, 7.2], [1.315, 4.128, 7.2], [5.259, 9.632, 7.2], [2.629, 8.256, 7.2], [3.287, 10.32, 7.036], [0.657, 8.944, 7.036], [4.601, 7.568, 7.036], [1.972, 13.072, 7.036], [5.916, 11.696, 7.036], [3.287, 3.44, 7.036], [0.657, 2.064, 7.036], [4.601, 0.688, 7.036], [1.972, 6.192, 7.036], [5.916, 4.816, 7.036]]}}, {"contact_thickness": "6 planes", "contact_strains": [0.0299, -0.016], "area_A2": 90.45, "weight": 0.5, "values": {"electron_barrier_eV": 0.183, "hole_barrier_eV": 1.334, "work_function_of_slab_underside_eV": 2.86, "vacuum_level_change_on_adding_sheet_eV": 1.393, "rigid_work_of_separation_J_per_m2": 0.956, "spacing_between_outer_planes_A": 2.898}, "largest_force_eV_per_A": 0.036, "structure_from_learned_potential": {"cell_A": [[6.573, 0.0, 0.0], [0.0, 13.76, 0.0], [0.0, 0.0, 29.992]], "symbols": ["P", "P", "P", "P", "P", "P", "P", "P", "P", "P", "P", "P", "P", "P", "P", "P", "P", "P", "P", "P", "P", "P", "P", "P", "Ti", "Ti", "Ti", "Ti", "Ti", "Ti", "Ti", "Ti", "Ti", "Ti", "N", "N", "N", "N", "N", "N", "N", "N", "N", "N", "Ti", "Ti", "Ti", "Ti", "Ti", "Ti", "Ti", "Ti", "Ti", "Ti", "N", "N", "N", "N", "N", "N", "N", "N", "N", "N", "Ti", "Ti", "Ti", "Ti", "Ti", "Ti", "Ti", "Ti", "Ti", "Ti", "N", "N", "N", "N", "N", "N", "N", "N", "N", "N", "Ti", "Ti", "Ti", "Ti", "Ti", "Ti", "Ti", "Ti", "Ti", "Ti", "N", "N", "N", "N", "N", "N", "N", "N", "N", "N", "Ti", "Ti", "Ti", "Ti", "Ti", "Ti", "Ti", "Ti", "Ti", "Ti", "N", "N", "N", "N", "N", "N", "N", "N", "N", "N", "Ti", "Ti", "Ti", "Ti", "Ti", "Ti", "Ti", "Ti", "Ti", "Ti", "N", "N", "N", "N", "N", "N", "N", "N", "N", "N"], "positions_A": [[4.5, 3.114, 22.67], [6.113, 4.562, 22.991], [6.058, 5.456, 20.939], [4.43, 6.939, 20.943], [4.38, 7.841, 22.992], [5.993, 9.288, 22.653], [5.908, 9.891, 20.434], [4.305, 11.423, 20.404], [4.399, 12.375, 22.424], [6.094, 13.78, 22.426], [6.189, 14.74, 20.414], [4.584, 16.272, 20.447], [7.758, 3.084, 22.833], [9.41, 4.545, 22.82], [9.377, 5.472, 20.775], [7.687, 6.921, 20.765], [7.653, 7.856, 22.809], [9.307, 9.315, 22.821], [9.334, 9.808, 20.644], [7.675, 11.211, 20.33], [7.727, 12.345, 22.335], [9.34, 13.81, 22.329], [9.393, 14.948, 20.33], [7.734, 16.352, 20.654], [5.237, 2.781, 17.577], [2.628, 1.324, 17.586], [-0.019, 0.027, 17.58], [3.938, 5.507, 17.554], [1.312, 4.113, 17.55], [5.283, 9.6, 17.578], [2.633, 8.269, 17.55], [0.01, 6.875, 17.555], [3.964, 12.356, 17.582], [1.318, 11.059, 17.585], [1.974, 13.073, 17.645], [5.928, 11.708, 17.629], [3.296, 10.314, 17.63], [0.653, 2.073, 17.63], [4.595, 0.68, 17.631], [1.976, 6.194, 17.638], [5.913, 4.816, 17.658], [3.272, 3.457, 17.637], [0.679, 8.932, 17.637], [4.611, 7.573, 17.656], [0.657, 2.064, 15.517], [4.601, 0.688, 15.517], [1.972, 13.072, 15.517], [5.916, 4.816, 15.517], [3.287, 3.44, 15.517], [0.657, 8.944, 15.517], [4.601, 7.568, 15.517], [1.972, 6.192, 15.517], [5.916, 11.696, 15.517], [3.287, 10.32, 15.517], [3.944, 12.384, 15.54], [1.315, 11.008, 15.54], [5.259, 9.632, 15.54], [2.629, 1.376, 15.54], [0.0, 0.0, 15.54], [3.944, 5.504, 15.54], [1.315, 4.128, 15.54], [5.259, 2.752, 15.54], [2.629, 8.256, 15.54], [0.0, 6.88, 15.54], [2.629, 1.376, 13.437], [0.0, 0.0, 13.437], [3.944, 12.384, 13.437], [1.315, 4.128, 13.437], [5.259, 2.752, 13.437], [2.629, 8.256, 13.437], [0.0, 6.88, 13.437], [3.944, 5.504, 13.437], [1.315, 11.008, 13.437], [5.259, 9.632, 13.437], [5.916, 11.696, 13.384], [3.287, 10.32, 13.384], [0.657, 8.944, 13.384], [4.601, 0.688, 13.384], [1.972, 13.072, 13.384], [5.916, 4.816, 13.384], [3.287, 3.44, 13.384], [0.657, 2.064, 13.384], [4.601, 7.568, 13.384], [1.972, 6.192, 13.384], [4.601, 0.688, 11.259], [1.972, 13.072, 11.259], [5.916, 11.696, 11.259], [3.287, 3.44, 11.259], [0.657, 2.064, 11.259], [4.601, 7.568, 11.259], [1.972, 6.192, 11.259], [5.916, 4.816, 11.259], [3.287, 10.32, 11.259], [0.657, 8.944, 11.259], [1.315, 11.008, 11.305], [5.259, 9.632, 11.305], [2.629, 8.256, 11.305], [0.0, 0.0, 11.305], [3.944, 12.384, 11.305], [1.315, 4.128, 11.305], [5.259, 2.752, 11.305], [2.629, 1.376, 11.305], [0.0, 6.88, 11.305], [3.944, 5.504, 11.305], [0.0, 0.0, 9.179], [3.944, 12.384, 9.179], [1.315, 11.008, 9.179], [5.259, 2.752, 9.179], [2.629, 1.376, 9.179], [0.0, 6.88, 9.179], [3.944, 5.504, 9.179], [1.315, 4.128, 9.179], [5.259, 9.632, 9.179], [2.629, 8.256, 9.179], [3.287, 10.32, 9.16], [0.657, 8.944, 9.16], [4.601, 7.568, 9.16], [1.972, 13.072, 9.16], [5.916, 11.696, 9.16], [3.287, 3.44, 9.16], [0.657, 2.064, 9.16], [4.601, 0.688, 9.16], [1.972, 6.192, 9.16], [5.916, 4.816, 9.16], [1.972, 13.072, 7.18], [5.916, 11.696, 7.18], [3.287, 10.32, 7.18], [0.657, 2.064, 7.18], [4.601, 0.688, 7.18], [1.972, 6.192, 7.18], [5.916, 4.816, 7.18], [3.287, 3.44, 7.18], [0.657, 8.944, 7.18], [4.601, 7.568, 7.18], [5.259, 9.632, 7.0], [2.629, 8.256, 7.0], [0.0, 6.88, 7.0], [3.944, 12.384, 7.0], [1.315, 11.008, 7.0], [5.259, 2.752, 7.0], [2.629, 1.376, 7.0], [0.0, 0.0, 7.0], [3.944, 5.504, 7.0], [1.315, 4.128, 7.0]]}, "structure_after_dft": {"cell_A": [[6.573, 0.0, 0.0], [0.0, 13.76, 0.0], [0.0, 0.0, 29.992]], "symbols": ["P", "P", "P", "P", "P", "P", "P", "P", "P", "P", "P", "P", "P", "P", "P", "P", "P", "P", "P", "P", "P", "P", "P", "P", "Ti", "Ti", "Ti", "Ti", "Ti", "Ti", "Ti", "Ti", "Ti", "Ti", "N", "N", "N", "N", "N", "N", "N", "N", "N", "N", "Ti", "Ti", "Ti", "Ti", "Ti", "Ti", "Ti", "Ti", "Ti", "Ti", "N", "N", "N", "N", "N", "N", "N", "N", "N", "N", "Ti", "Ti", "Ti", "Ti", "Ti", "Ti", "Ti", "Ti", "Ti", "Ti", "N", "N", "N", "N", "N", "N", "N", "N", "N", "N", "Ti", "Ti", "Ti", "Ti", "Ti", "Ti", "Ti", "Ti", "Ti", "Ti", "N", "N", "N", "N", "N", "N", "N", "N", "N", "N", "Ti", "Ti", "Ti", "Ti", "Ti", "Ti", "Ti", "Ti", "Ti", "Ti", "N", "N", "N", "N", "N", "N", "N", "N", "N", "N", "Ti", "Ti", "Ti", "Ti", "Ti", "Ti", "Ti", "Ti", "Ti", "Ti", "N", "N", "N", "N", "N", "N", "N", "N", "N", "N"], "positions_A": [[4.486, 3.123, 22.635], [6.106, 4.578, 22.879], [6.058, 5.458, 20.78], [4.446, 6.94, 20.782], [4.4, 7.822, 22.88], [6.02, 9.277, 22.633], [5.918, 9.906, 20.369], [4.317, 11.437, 20.327], [4.412, 12.36, 22.377], [6.096, 13.8, 22.38], [6.19, 14.72, 20.328], [4.591, 16.252, 20.368], [7.753, 3.095, 22.722], [9.403, 4.57, 22.723], [9.394, 5.476, 20.636], [7.685, 6.921, 20.634], [7.675, 7.829, 22.721], [9.325, 9.304, 22.723], [9.335, 9.822, 20.528], [7.675, 11.246, 20.287], [7.736, 12.347, 22.365], [9.345, 13.814, 22.361], [9.405, 14.914, 20.285], [7.744, 16.336, 20.526], [5.223, 2.798, 17.571], [2.627, 1.302, 17.567], [-0.03, 0.038, 17.574], [3.928, 5.527, 17.55], [1.314, 4.091, 17.543], [5.293, 9.586, 17.571], [2.629, 8.293, 17.543], [0.016, 6.858, 17.551], [3.974, 12.346, 17.575], [1.316, 11.081, 17.567], [1.972, 13.072, 17.622], [5.925, 11.712, 17.607], [3.295, 10.316, 17.609], [0.649, 2.068, 17.608], [4.592, 0.672, 17.607], [1.972, 6.192, 17.627], [5.91, 4.808, 17.636], [3.269, 3.457, 17.61], [0.675, 8.927, 17.61], [4.608, 7.576, 17.636], [0.657, 2.064, 15.516], [4.601, 0.688, 15.516], [1.972, 13.072, 15.516], [5.916, 4.816, 15.516], [3.287, 3.44, 15.516], [0.657, 8.944, 15.516], [4.601, 7.568, 15.516], [1.972, 6.192, 15.516], [5.916, 11.696, 15.516], [3.287, 10.32, 15.516], [3.944, 12.384, 15.543], [1.315, 11.008, 15.543], [5.259, 9.632, 15.543], [2.629, 1.376, 15.543], [0.0, 0.0, 15.543], [3.944, 5.504, 15.543], [1.315, 4.128, 15.543], [5.259, 2.752, 15.543], [2.629, 8.256, 15.543], [0.0, 6.88, 15.543], [2.629, 1.376, 13.44], [0.0, 0.0, 13.44], [3.944, 12.384, 13.44], [1.315, 4.128, 13.44], [5.259, 2.752, 13.44], [2.629, 8.256, 13.44], [0.0, 6.88, 13.44], [3.944, 5.504, 13.44], [1.315, 11.008, 13.44], [5.259, 9.632, 13.44], [5.916, 11.696, 13.396], [3.287, 10.32, 13.396], [0.657, 8.944, 13.396], [4.601, 0.688, 13.396], [1.972, 13.072, 13.396], [5.916, 4.816, 13.396], [3.287, 3.44, 13.396], [0.657, 2.064, 13.396], [4.601, 7.568, 13.396], [1.972, 6.192, 13.396], [4.601, 0.688, 11.286], [1.972, 13.072, 11.286], [5.916, 11.696, 11.286], [3.287, 3.44, 11.286], [0.657, 2.064, 11.286], [4.601, 7.568, 11.286], [1.972, 6.192, 11.286], [5.916, 4.816, 11.286], [3.287, 10.32, 11.286], [0.657, 8.944, 11.286], [1.315, 11.008, 11.334], [5.259, 9.632, 11.334], [2.629, 8.256, 11.334], [0.0, 0.0, 11.334], [3.944, 12.384, 11.334], [1.315, 4.128, 11.334], [5.259, 2.752, 11.334], [2.629, 1.376, 11.334], [0.0, 6.88, 11.334], [3.944, 5.504, 11.334], [0.0, 0.0, 9.227], [3.944, 12.384, 9.227], [1.315, 11.008, 9.227], [5.259, 2.752, 9.227], [2.629, 1.376, 9.227], [0.0, 6.88, 9.227], [3.944, 5.504, 9.227], [1.315, 4.128, 9.227], [5.259, 9.632, 9.227], [2.629, 8.256, 9.227], [3.287, 10.32, 9.191], [0.657, 8.944, 9.191], [4.601, 7.568, 9.191], [1.972, 13.072, 9.191], [5.916, 11.696, 9.191], [3.287, 3.44, 9.191], [0.657, 2.064, 9.191], [4.601, 0.688, 9.191], [1.972, 6.192, 9.191], [5.916, 4.816, 9.191], [1.972, 13.072, 7.219], [5.916, 11.696, 7.219], [3.287, 10.32, 7.219], [0.657, 2.064, 7.219], [4.601, 0.688, 7.219], [1.972, 6.192, 7.219], [5.916, 4.816, 7.219], [3.287, 3.44, 7.219], [0.657, 8.944, 7.219], [4.601, 7.568, 7.219], [5.259, 9.632, 7.052], [2.629, 8.256, 7.052], [0.0, 6.88, 7.052], [3.944, 12.384, 7.052], [1.315, 11.008, 7.052], [5.259, 2.752, 7.052], [2.629, 1.376, 7.052], [0.0, 0.0, 7.052], [3.944, 5.504, 7.052], [1.315, 4.128, 7.052]]}}], "notes_on_the_results": {"notes": ["in the first cell, the atoms of the sheet's lowest plane differ in height by 0.5 Å, so the barriers are means over unlike places", "in the slab's own method the sheet's conduction edge lies at −0.08 eV from the Fermi level, so with 0.1 eV of smearing electrons enter that band and hold the Fermi level there; the electron barrier uses HSE06's edge with its spin–orbit shift, which lies at +0.26 eV from that one", "some of the sheet's atoms lie about a bond's length from the contact's, so mixed states may lie in its gap"]}, "run_times": ["starting structure from the learned potential PET-MAD, 2 runs (124 to 144 atoms): 60 to 92 s each on 16 vCPUs (AMD EPYC, Intel Xeon).", "r²SCAN+rVV10 relaxation in our DFT code, 2 runs (124 to 144 atoms): 181 to 302 s each on 60 vCPUs (AMD EPYC).", "r²SCAN+rVV10 single point in our DFT code, 2 runs (124 to 144 atoms): 146 to 197 s each on 60 vCPUs (AMD EPYC).", "r²SCAN+rVV10 single points on the whole and its two parts in our DFT code, 2 runs (124 to 144 atoms): 113 to 153 s each on 60 vCPUs (AMD EPYC)."]}